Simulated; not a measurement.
{"formula": "LaOF", "space_group": "P4/nmm", "property": "vacancy", "of": {"defect": "F vacancy", "charge": 0}, "method": {"name": "r²SCAN supercell, relaxed in a fixed cell", "program": "dft", "known_error": "In 25 pure metals the vacancy's energy was 0.3 eV from the measured one on average and up to 1.1 eV off, and five vacancies other than O's in compounds with a gap were 0.2 to 1.1 eV too low; no alloy or metallic compound was checked, and of magnetic compounds only two oxides, whose O vacancies were 0.3 and 0.9 eV too high."}, "notes": ["It is in a supercell of 60 atoms that repeats every 10.8 Å.", "In the compound the chemical potential of F is at most its element's, and wherever it is lower, the vacancy costs less by as much.", "Only the neutral defect was calculated, though in a crystal with a gap a charged one may cost less.", "The remaining notes are on the crystal's structure and ground state.", "The gap in r²SCAN is typically 20 to 30% too narrow, by our tests."], "values": {"formation_energy_with_its_atom_put_in_its_element_eV": 6.69, "the_same_with_no_atom_moved_eV": 6.71, "element_as": "F₂ molecules", "change_of_net_moment_muB": 1.0}, "structure": {"origin_choice": 2, "cell": {"a": 4.076, "c": 5.827}, "sites": [["La", "2c", 0.25, 0.25, 0.2156], ["O", "2a", 0.75, 0.25, 0], ["F", "2b", 0.75, 0.25, 0.5]], "relaxed_in": "r²SCAN", "starting_structure": "a calculated one from the Materials Project"}, "ground_state": {"method": "r²SCAN", "program": "dft", "energy_above_hull_meV_per_atom": 0, "magnetic_order": "none"}, "notes_on_the_results": {"notes": ["Relaxing moves the nearest atoms: 4 La by 0.02 Å outwards; 4 F by under 0.01 Å; 2 O by 0.03 Å inwards.", "The crystal's gap in r²SCAN is 5.05 eV, and the vacancy leaves 1.0 electrons in it, about 3.3 eV above the valence band, and 1.0 empty states in it, about 4.7 eV above the valence band.", "A learned potential (PET-OMat) gave DFT its first guess, and found no other low minimum by pushing the atoms around this vacancy."]}, "run_times": {"this_property": ["The learned potential PET-OMat, relaxations of a supercell with a vacancy (59 atoms, 1 defect position): 35 s on 16 vCPUs (AMD EPYC).", "r²SCAN relaxation in a fixed cell, 3 runs (2×2×2 k-mesh): from 18 s (59 atoms, 7 steps) to 25 s (59 atoms, spin-polarised, 4 steps) on 16 vCPUs (AMD EPYC), summing to 62 s.", "r²SCAN single point, 4 runs (59 atoms, spin-polarised): from 14 s (2×2×2 k-mesh) to 43 s (3×3×3 k-mesh) on 16 vCPUs (AMD EPYC), summing to 94 s.", "r²SCAN single point, 2 runs (6 atoms): 5 s (80 k-points) and 6 s (270 k-points) on 4 vCPUs (AMD EPYC).", "Together these used 52 vCPU-minutes.", "Its runs, timed or not, include those on the perfect crystal, but not any shared ones behind its element's energy."]}}